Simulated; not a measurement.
{"formula": "Tl2CaInCl5", "space_group": "Cmc2_1", "property": "orbital make-up of the electronic states", "method": {"name": "r²SCAN+rVV10, with Löwdin's projections of the states", "program": "our DFT code", "known_error": "In our tests on 61 crystals, our DFT code and VASP agreed within 0.05 eV on a centre and 1 point on a share nine times in ten, but another choice of orbitals often changes a share by 10 to 60% of itself, and typically moves a centre by 0.1 eV, or by 0.3 for an early metal's d and 0.7 for a metal's p."}, "notes": ["Our DFT code projects the states on free atoms' orbitals, made orthogonal by Löwdin's method, and our own script averages over energy, so counts and shares are approximate.", "A shell's centre is the mean energy of the middle 80% of its filled states, over all its element's atoms, and its marks are the means around their 10% and 90% points. Its count includes its share of the bonds, so a formally empty shell has one too.", "Energies are from the valence-band top, and states are counted down to −17 eV. A shell may have gaps between its marks, so its centre is a mean and needn't be a level. Weight in a distant band can pull a mark far out, and the centre too.", "The shares of the highest filled and the lowest empty state are means over any states that are degenerate with them. Those within 0.3 eV can differ, since a flatter band nearby can outweigh that state.", "The rest of the states lies in shells that aren't named, such as most elements' outer s, or in no orbital, as between the atoms. Most metals' empty p shells aren't projected on, so their neighbours' counts and shares take in part of that weight.", "The empty d shell of Ca is projected on for the shares, and not for the counts.", "The d shell of Ca is wide enough to take in part of the neighbours' states, so its weight in the filled states can be too high.", "These states are calculated without spin–orbit coupling, which would split In 5p and Tl 6p.", "The remaining notes are on the crystal's structure and ground state.", "Without spin–orbit coupling, the gap in r²SCAN+rVV10 of a halide of Tl or Pb is typically about 10% too narrow."], "structure": {"cell": {"a": 4.057, "b": 17.555, "c": 16.504}, "sites": [["Tl", "4a", 0, 0.0323, 0], ["Tl", "4a", 0, 0.1749, 0.4119], ["Ca", "4a", 0, 0.2765, 0.6323], ["In", "4a", 0, 0.4323, 0.2327], ["Cl", "4a", 0, 0.1195, 0.6089], ["Cl", "4a", 0, 0.2128, 0.02], ["Cl", "4a", 0, 0.2427, 0.2391], ["Cl", "4a", 0, 0.4315, 0.6397], ["Cl", "4a", 0, 0.4463, 0.8844]], "relaxed_in": "r²SCAN+rVV10", "starting_structure": "a calculated one from the Alexandria database"}, "values": {"filled_shells": {"Tl 6s": {"electrons_per_atom": 1.9, "centre_eV": -3.45, "lower_mark_eV": -4.9, "upper_mark_eV": -0.6}, "Tl 6p": {"electrons_per_atom": 0.8, "centre_eV": null, "lower_mark_eV": null, "upper_mark_eV": -1.4}, "In 5s": {"electrons_per_atom": 1.9, "centre_eV": -1.93, "lower_mark_eV": -4.3, "upper_mark_eV": 0.0}, "In 5p": {"electrons_per_atom": 0.8, "centre_eV": null, "lower_mark_eV": null, "upper_mark_eV": -0.5}, "Cl 3p": {"electrons_per_atom": 5.6, "centre_eV": -2.37, "lower_mark_eV": -3.7, "upper_mark_eV": -1.1}}, "shares_within_0.3_eV_of_the_valence_band_top_percent": {"Cl 3p": 44, "In 5s": 41, "Tl 6s": 6, "In 5p": 4, "Tl 6p": 2, "Ca 3d": 1, "the rest": 2}, "shares_within_0.3_eV_of_the_conduction_band_bottom_percent": {"In 5p": 74, "Tl 6p": 9, "Cl 3p": 9, "In 5s": 1, "Ca 3d": 1, "the rest": 5}, "shares_of_the_highest_filled_state_percent": {"In 5s": 53, "Cl 3p": 36, "In 5p": 4, "Tl 6s": 2, "Tl 6p": 2, "Ca 3d": 1, "the rest": 1}, "shares_of_the_lowest_empty_state_percent": {"In 5p": 73, "Tl 6p": 10, "Cl 3p": 9, "Ca 3d": 1, "Tl 6s": 1, "the rest": 7}}, "ground_state": {"method": "r²SCAN+rVV10", "program": "our DFT code", "energy_above_hull_meV_per_atom": 84, "magnetic_order": "none"}, "notes_on_the_results": {"notes": ["Part of Tl 6p lies far down, among the s bands, which pull its lower mark down to −14.5 eV, and can pull its centre too, which comes out at −4.77 eV, so neither is given as a value.", "Part of In 5p lies far down, among the s bands, which pull its lower mark down to −14.6 eV, and can pull its centre too, which comes out at −4.16 eV, so neither is given as a value."]}, "run_times": {"this_property": ["Our DFT code, r²SCAN+rVV10 single point with density of states, 2 runs (18 atoms, 147 k-points, 784-point k-mesh for the density of states): 3.8 to 4.2 min each on 16 vCPUs (Intel Xeon).", "Of these, the runs added for the analysis of the shells (methods run: r²SCAN+rVV10) used 67 vCPU-minutes.", "Of these, the runs added for the analysis of the band edges (methods run: r²SCAN+rVV10) used 60 vCPU-minutes.", "A calculation may also rest on runs that weren't added for it."]}}